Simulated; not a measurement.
{"formula": "Pb2B5O9I", "space_group": "Pnn2", "property": "relaxed structure and formation energy", "method": {"name": "r²SCAN", "program": "dft", "known_error": "On oxides and halides in our tests, it missed measured formation enthalpies by 0.07 eV per atom and volumes by 1% on average. Its competing phases and elements may have used any of our builds. Put on one zero, their energies agreed within 0.13 meV per atom in nine of ten, but about one magnetic run in fifty ended in another state."}, "notes": ["A learned potential took the relaxation's first steps, and DFT finished it. No distortion of lower symmetry was looked for, except any that an order of spins or orbitals brings, so the crystal may be unstable against one.", "The values with spin–orbit coupling rest on a further run, with no atom moved. All the others leave it out. In our tests on four compounds of Pb, formation energies lay 0.12 eV per atom below measured enthalpies on average without the coupling, and 0.03 below with it.", "The hull is built from a list of measured and predicted phases of these elements, in the same method. Most of those were relaxed by a learned potential and then loosely by DFT, which in a few left the potential's cell as it was.", "Without spin–orbit coupling, which lowers free atoms of Tl, Pb, Bi and Po, the cohesive energy is too high.", "A label such as Pb1 counts that element's sites, in the structure's order.", "Our list of phases has no other structure of this formula, so none was compared.", "The gap in r²SCAN is typically 20 to 30% too narrow, by our tests.", "With spin–orbit coupling a gap in r²SCAN is usually too narrow, so it needn't be nearer the real one than the gap without."], "caution": "Some of these results are doubtful; see the notes after them.", "values": {"formation_energy_eV_per_atom": -2.245, "energy_above_hull_meV_per_atom": 4, "cohesive_energy_eV_per_atom": 5.98, "band_gap_eV": 3.64, "gap_is_direct": true, "least_direct_gap_eV": 3.64, "density_g_per_cm3": 5.52, "volume_Å3_per_atom": 13.09, "magnetic_order": "none", "formation_energy_with_spin_orbit_eV_per_atom": -2.206, "band_gap_with_spin_orbit_eV": 2.94, "least_direct_gap_with_spin_orbit_eV": 2.98, "dimensions_of_bonding": 3, "is_polar": true, "nearest_neighbours_Å": {"B–O": 1.36, "Pb–O": 2.51, "Pb–I": 3.16}, "neighbours": {"Pb1": "7 O at 2.55 to 2.99 Å and 2 I at 3.16 and 3.17 Å", "Pb2": "6 O at 2.51 to 2.86 Å and 2 I at 3.16 and 3.32 Å [1 more O at 3.36 Å]", "B1 and B5": "3 O at 1.36 to 1.39 Å", "B2, B3 and B4": "4 O at 1.44 to 1.52 Å", "O1, O2, O5, O6 and O7": "2 B at 1.36 to 1.50 Å (117 to 139° apart) and 1 Pb at 2.55 to 2.73 Å", "O3 and O9": "2 B at 1.37 to 1.52 Å (122 to 133° apart) and 2 Pb at 2.75 to 2.99 Å", "O4": "2 B at 1.46 and 1.47 Å (117° apart) and 2 Pb at 2.53 and 2.88 Å", "O8": "2 B at 1.48 Å (119° apart) and 2 Pb at 2.51 and 2.73 Å", "I1": "4 Pb at 3.16 Å", "I2": "4 Pb (2 at 3.17 and 2 at 3.32 Å)"}, "shortest_distances_of_other_pairs_Å": {"Pb–B": 3.07}, "lowest_mixture_of_other_formulas": [{"formula": "PbB4O7", "space_group": "Pmn2_1", "share_of_atoms": 0.847, "formation_energy_eV_per_atom": -2.424, "structure_is_from": "the Materials Project"}, {"formula": "Pb2(BO3)I", "space_group": "P321", "share_of_atoms": 0.082, "formation_energy_eV_per_atom": -1.718, "structure_is_from": "our own calculations"}, {"formula": "PbI2", "space_group": "P6_3mc", "share_of_atoms": 0.071, "formation_energy_eV_per_atom": -0.768, "structure_is_from": "the Materials Project"}], "energy_above_that_mixture_meV_per_atom": 4}, "measured": ["Measured at an unlisted temperature: a = 11.561 Å, b = 11.700 Å and c = 6.524 Å (Huang et al., Journal of the American Chemical Society, 2010; COD 4103070). The relaxed volume is 0.9% larger. In the measured cell, the relaxed fractional coordinates put every atom within 0.05 Å of its measured place.", "Measured: volume 12.98 Å³/atom (293 K, diffraction)."], "structure": {"cell": {"a": 11.602, "b": 11.77, "c": 6.518}, "sites": [["Pb", "4c", 0.0517, 0.238, 0], ["Pb", "4c", 0.2316, 0.4632, 0.3508], ["B", "4c", 0.01, 0.7533, 0.4778], ["B", "4c", 0.1811, 0.7312, 0.703], ["B", "4c", 0.2033, 0.8228, 0.3513], ["B", "4c", 0.2138, 0.2135, 0.536], ["B", "4c", 0.2332, 0.0459, 0.3175], ["O", "4c", 0.0558, 0.7202, 0.6619], ["O", "4c", 0.0795, 0.7944, 0.3252], ["O", "4c", 0.1052, 0.2599, 0.4367], ["O", "4c", 0.1921, 0.7648, 0.9174], ["O", "4c", 0.2143, 0.0873, 0.5102], ["O", "4c", 0.2214, 0.239, 0.7513], ["O", "4c", 0.2249, 0.9352, 0.259], ["O", "4c", 0.2319, 0.8206, 0.5722], ["O", "4c", 0.2387, 0.6213, 0.6618], ["I", "2a", 0, 0, 0.7959], ["I", "2b", 0, 0.5, 0.0599]], "relaxed_in": "r²SCAN", "before_relaxation": {"source": "a measured one from the Crystallography Open Database", "space_group": "Pnn2", "cell": {"a": 11.561, "b": 11.7, "c": 6.524}, "sites": [["Pb", "4c", 0.0503, 0.238, 0], ["Pb", "4c", 0.2321, 0.4649, 0.3463], ["B", "4c", 0.0092, 0.751, 0.4798], ["B", "4c", 0.1814, 0.7284, 0.7008], ["B", "4c", 0.2027, 0.8225, 0.3558], ["B", "4c", 0.2159, 0.212, 0.5368], ["B", "4c", 0.2323, 0.0431, 0.3158], ["O", "4c", 0.0551, 0.7188, 0.6638], ["O", "4c", 0.0785, 0.7919, 0.3233], ["O", "4c", 0.1076, 0.262, 0.4358], ["O", "4c", 0.1899, 0.7646, 0.9201], ["O", "4c", 0.2143, 0.0854, 0.5078], ["O", "4c", 0.2238, 0.2365, 0.7528], ["O", "4c", 0.2243, 0.9342, 0.2571], ["O", "4c", 0.2308, 0.8203, 0.5719], ["O", "4c", 0.2368, 0.6186, 0.6598], ["I", "2a", 0, 0, 0.7999], ["I", "2b", 0, 0.5, 0.0608]]}}, "notes_on_the_results": {"notes": ["Through its 7 O and 2 I, Pb1 shares a face with 1 Pb, edges with 2 Pb and 4 B, and corners with 3 Pb and 6 B. Through its 6 O and 2 I, Pb2 shares a face with 1 Pb, edges with 2 Pb and 3 B, and corners with 3 Pb and 6 B. Through its 3 to 4 O, each B shares edges with 1 to 3 Pb, and corners with 1 to 4 Pb and 3 to 4 B (B–O–B 117 to 139°).", "The formation energy is relative to fcc Pb, α-rhombohedral B, O₂ molecules and solid I₂.", "The relaxed crystal is itself among the listed phases, one from the Materials Project, and the Materials Project or the COD lists a sample in its space group.", "No moments survive from a start with parallel spins.", "The band gap is direct, at Γ.", "Its band edges weren't searched for again with spin–orbit coupling, so its gap with that may be too wide."]}, "run_times": {"relaxation_and_ground_state": ["The learned potential PET-MAD, first guess at the structure, which DFT may not use (68 atoms): 35 s on 4 vCPUs (AMD EPYC).", "r²SCAN single point, 2 runs (68 atoms): 4 s (54 k-points) and 4 s (12 k-points, spin-polarised) on one H100 GPU.", "r²SCAN single point (68 atoms, 12 k-points): 28 s on 4 vCPUs (AMD EPYC).", "r²SCAN relaxation (68 atoms, 12 k-points, 6 steps): 77 s on 16 vCPUs (Intel Xeon).", "r²SCAN single point with band energies, 2 runs (68 atoms, 12 k-points): 16 s (bands at 9 k-points) and 35 s (bands at 45 k-points) on 16 vCPUs.", "r²SCAN single point with band energies (68 atoms, 12 k-points, bands at 6 k-points): 1.8 min on 4 vCPUs (Intel Xeon Platinum 8259CL).", "r²SCAN+SOC single point with band energies (68 atoms, 12 k-points, bands at 10 k-points): 6 s on one H100 GPU.", "Together these used 45 vCPU-minutes and 14 s of an H100."]}}